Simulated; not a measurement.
{"formula": "GaAs3O9", "space_group": "Cc", "property": "refractive index and optical absorption", "method": {"name": "r²SCAN by independent particles, moved to HSE06's gap, without excitons, local fields, phonons or spin–orbit coupling", "program": "dft", "known_error": "In our tests on 54 crystals with direct gaps over 1.2 eV, it missed the refractive index measured below the gap by 3% on average, while Abbe numbers were about a quarter too high, and absorption near the edge was often only half the measured."}, "notes": ["The remaining notes are on the crystal's structure and ground state.", "The gap in r²SCAN is typically 20 to 30% too narrow, by our tests."], "values": {"refractive_index_at_long_wavelengths": 1.75, "electronic_permittivity": 3.06, "refractive_index_at_589_nm": 1.77, "refractive_index_at_589_nm_by_polarisation": {"along b": 1.75, "at 56° from c": 1.78, "at 19° from a": 1.79}, "birefringence_at_long_wavelengths": 0.033, "birefringence_at_589_nm": 0.034, "abbe_number": 42, "onset_of_direct_absorption_at_1_per_μm_eV": 5.16, "onset_above_band_gap_eV": 0.55, "onset_of_direct_absorption_at_10_per_μm_eV": 5.79, "direct_absorption_at_589_nm_per_μm": 0, "efficiency_of_an_ideal_solar_cell_0.5_μm_thick_by_direct_absorption_percent": 0.0}, "structure": {"cell": {"a": 13.481, "b": 6.665, "c": 9.672, "beta": 126.99}, "sites": [["Ga", "4a", 0, 0.2343, 0], ["As", "4a", 0.1295, 0.104, 0.8167], ["As", "4a", 0.2393, 0.4605, 0.7281], ["As", "4a", 0.3694, 0.0806, 0.6803], ["O", "4a", 0.0122, 0.1046, 0.8276], ["O", "4a", 0.1217, 0.0455, 0.1757], ["O", "4a", 0.1427, 0.3471, 0.7668], ["O", "4a", 0.1495, 0.3823, 0.0697], ["O", "4a", 0.2655, 0.2755, 0.6255], ["O", "4a", 0.2779, 0.0851, 0.0107], ["O", "4a", 0.3628, 0.4584, 0.4154], ["O", "4a", 0.404, 0.0309, 0.3562], ["O", "4a", 0.4819, 0.166, 0.6757]], "relaxed_in": "r²SCAN", "starting_structure": "a calculated one from the Alexandria database"}, "ground_state": {"method": "r²SCAN", "program": "dft", "energy_above_hull_meV_per_atom": 34, "magnetic_order": "none"}, "notes_on_the_results": {"notes": ["Every transition is moved up by 1.24 eV, which makes the least direct gap 4.62 eV, as in HSE06. That is also its band gap.", "The transition across r²SCAN's least direct gap, at Γ, is weak: its Kane energy 2|p|²/m is 0.11 eV, as a mean over polarisations. The first transition at that point whose mean Kane energy is 1 eV or more lies 0.73 eV higher.", "Direct absorption that is under 1 per μm, but can still matter in a thick piece, begins at the least direct gap of 4.62 eV.", "Some polarisation reaches 1 per μm at 5.00 eV, and at 5.36 eV all of them do, a spread of 0.36 eV. The first polarisation lies along b and the last at 18° from c, 90° apart.", "Up to 12 eV, the mean ε₂, smoothed by 0.1 eV, has a peak of 2.7 at 7.4 eV.", "The onsets share the error of HSE06's gap. In our tests on crystals other than halides to which it gave 4 to 6 eV, HSE06 missed 14 measured band gaps by 0.4 eV on average, nearly always too narrow, and 28 edges of absorption by as much, either way."]}, "run_times": {"this_property": ["HSE06 single point with band energies (26 atoms, 18 k-points, bands at 4 k-points): 32 s on 16 vCPUs (AMD EPYC).", "r²SCAN single point with independent-particle optics (26 atoms, 60 k-points, 188 bands, k·p interpolation between the k-points): 44 s on 16 vCPUs (AMD EPYC).", "r²SCAN single point with independent-particle optics (26 atoms, 60 k-points, 1 k-point for the optics, 41 empty bands): 21 s on 16 vCPUs (AMD EPYC).", "Together these used 26 vCPU-minutes."]}}